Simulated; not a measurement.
{"formula": "CuS2O5", "space_group": "C2/c", "property": "phonon spectrum", "method": {"name": "harmonic phonons by finite displacements in r²SCAN+rVV10", "program": "The DFT code for the forces and phonopy 4.13 for the interpolation, with our own scripts for the force constants and sums", "known_error": "In our tests of r²SCAN on magnetic insulators, mostly with a U, the highest optical frequency at Γ, without any longitudinal shift, was typically 1% from the measured one and at worst 35% (17 crystals), and the entropy, which lacks the spins' part, up to 22% too low (4)."}, "notes": ["The force constants are from frozen waves at 6 distinct wavevectors, on a superlattice that is at least 9 Å across.", "The LO–TO splitting is from Born charges and ε∞ found by perturbation theory with PBEsol+U, on the crystal as relaxed in PBEsol+U, with a U of 7 eV on Cu, so the longitudinal modes and the highest frequency are less sure than the rest.", "The optical frequencies at Γ are without the shift of the longitudinal modes.", "The sums over the modes are given whether or not the crystal survives to each temperature, and leave out anharmonicity, thermal expansion and the spins' part.", "An instability between the calculated wavevectors could be missed, as could a weak one to a uniform strain.", "The Debye temperature is that of a Debye spectrum with the same mean frequency, and can lie far from the usual one, which rests on the sound waves.", "The dispersion's lines are in the reciprocal axes of the conventional cell, and run from Γ up to the wave that doubles the primitive cell. A point with * is interpolated, which is least sure for the lowest branches, and can make a real mode imaginary. At ζ = 0 the longitudinal modes have their shift for that direction. On a superlattice under 10 Å across, a low mode with * can be off by half or more, as one was in our test of HfVGe. Here the interpolation may well make the lowest modes too soft.", "Wavevectors q are in the reciprocal axes of the conventional cell.", "The remaining notes are on the crystal's structure and ground state.", "r²SCAN binds monovalent Cu in oxides too weakly against divalent Cu and the metal, by about 0.1 eV for each Cu atom in our test against measurement. So it makes Cu₂O unstable against CuO and Cu, though the real one is stable.", "Without a U, the gap in r²SCAN+rVV10 of a compound with moments on an open d shell can be several times too narrow.", "r²SCAN+rVV10 can choose the wrong magnetic order, or give one to a crystal that really has none."], "caution": "Some of these results are doubtful; see the notes after them.", "values": {"has_imaginary_modes": false, "highest_frequency_cm-1": 1123, "optical_frequencies_at_gamma_cm-1": [45, 49, 80, 98, 116, 141, 149, 153, 159, 172, 180, 205, 212, 216, 253, 312, 318, 333, 354, 354, 368, 370, 386, 403, 422, 426, 447, 462, 463, 475, 491, 518, 526, 526, 541, 651, 655, 999, 1013, 1015, 1035, 1039, 1045, 1073, 1112], "highest_longitudinal_frequency_at_gamma_cm-1": 1120, "frequencies_at_zone_boundary_cm-1": {"q = (1, 0, 0)": [32, 33, 35, 51, 67, 69, 95, 118, 147, 154, 159, 161, 170, 176, 206, 214, 214, 248, 309, 333, 334, 341, 348, 363, 386, 399, 402, 405, 433, 462, 465, 475, 489, 490, 523, 524, 527, 570, 653, 660, 1000, 1007, 1014, 1036, 1038, 1045, 1074, 1118], "q = (0, 0, 1/2)": [35, 35, 46, 46, 81, 81, 99, 99, 135, 135, 153, 153, 176, 176, 217, 217, 233, 233, 312, 312, 354, 354, 368, 368, 377, 377, 400, 400, 443, 443, 463, 463, 486, 486, 522, 522, 536, 536, 653, 653, 1003, 1003, 1036, 1036, 1052, 1052, 1120, 1120], "q = (1/2, 1/2, 1/2)": [38, 54, 54, 81, 83, 90, 91, 96, 120, 132, 142, 146, 180, 182, 206, 209, 246, 250, 307, 310, 340, 350, 351, 367, 367, 383, 410, 413, 438, 451, 458, 459, 482, 484, 526, 536, 537, 540, 650, 655, 1004, 1007, 1031, 1042, 1056, 1057, 1079, 1085], "q = (1, 0, 1/2)": [46, 46, 63, 63, 83, 83, 99, 99, 137, 137, 152, 152, 174, 174, 216, 216, 234, 234, 313, 313, 350, 350, 368, 368, 379, 379, 401, 401, 460, 460, 463, 463, 484, 484, 522, 522, 541, 541, 656, 656, 1004, 1004, 1032, 1032, 1057, 1057, 1098, 1098], "q = (1/2, 1/2, 0)": [54, 59, 66, 67, 83, 88, 91, 94, 120, 128, 134, 157, 164, 174, 215, 219, 231, 276, 313, 316, 316, 344, 353, 363, 371, 401, 408, 414, 425, 454, 454, 463, 475, 489, 530, 531, 539, 544, 650, 655, 995, 1022, 1035, 1037, 1053, 1061, 1067, 1083]}, "dispersion_cm-1": {"(ζ, 0, 0)": {"ζ = 0": [0, 0, 0, 45, 49, 80, 98, 116, 144, 149, 153, 159, 172, 180, 205, 212, 216, 253, 312, 333, 335, 354, 354, 370, 386, 393, 404, 422, 426, 462, 463, 475, 486, 491, 518, 525, 526, 561, 651, 655, 999, 1013, 1015, 1035, 1039, 1045, 1073, 1112], "ζ = 1/2*": [13, 30, 39, 49, 55, 83, 88, 117, 150, 150, 152, 160, 172, 179, 205, 213, 215, 247, 311, 332, 334, 350, 351, 367, 386, 396, 405, 407, 433, 462, 464, 475, 488, 490, 520, 526, 527, 565, 654, 656, 999, 1009, 1014, 1038, 1042, 1043, 1071, 1117], "ζ = 1": [32, 33, 35, 51, 67, 69, 95, 118, 147, 154, 159, 161, 170, 176, 206, 214, 214, 248, 309, 333, 334, 341, 348, 363, 386, 399, 402, 405, 433, 462, 465, 475, 489, 490, 523, 524, 527, 570, 653, 660, 1000, 1007, 1014, 1036, 1038, 1045, 1074, 1118]}, "(0, ζ, 0)": {"ζ = 0": [0, 0, 0, 45, 49, 80, 98, 131, 141, 149, 153, 159, 172, 180, 205, 215, 216, 253, 312, 318, 333, 354, 354, 368, 370, 398, 403, 422, 427, 447, 462, 463, 475, 491, 525, 526, 534, 541, 651, 655, 999, 1013, 1015, 1035, 1039, 1051, 1074, 1112], "ζ = 1/2*": [37, 60, 61, 64, 83, 86, 95, 96, 121, 127, 139, 156, 163, 174, 215, 219, 231, 278, 311, 315, 318, 346, 346, 364, 374, 402, 404, 416, 425, 453, 460, 461, 476, 489, 528, 538, 539, 540, 649, 656, 996, 1028, 1029, 1037, 1053, 1060, 1069, 1081], "ζ = 1": [32, 33, 35, 51, 67, 69, 95, 118, 147, 154, 159, 161, 170, 176, 206, 214, 214, 248, 309, 333, 334, 341, 348, 363, 386, 399, 402, 405, 433, 462, 465, 475, 489, 490, 523, 524, 527, 570, 653, 660, 1000, 1007, 1014, 1036, 1038, 1045, 1074, 1118]}, "(0, 0, ζ)": {"ζ = 0": [0, 0, 0, 45, 49, 80, 98, 116, 142, 149, 153, 163, 172, 180, 212, 212, 216, 253, 312, 320, 333, 354, 354, 370, 370, 386, 407, 422, 426, 450, 462, 463, 481, 491, 518, 525, 526, 541, 651, 655, 999, 1013, 1018, 1039, 1045, 1073, 1112, 1116], "ζ = 1/4*": [17, 19, 39, 46, 68, 72, 102, 107, 138, 145, 151, 158, 173, 179, 214, 216, 222, 246, 305, 325, 341, 357, 357, 367, 370, 390, 405, 405, 436, 448, 463, 463, 483, 490, 519, 525, 530, 540, 652, 654, 1000, 1008, 1027, 1042, 1042, 1066, 1116, 1118], "ζ = 1/2": [35, 35, 46, 46, 81, 81, 99, 99, 135, 135, 153, 153, 176, 176, 217, 217, 233, 233, 312, 312, 354, 354, 368, 368, 377, 377, 400, 400, 443, 443, 463, 463, 486, 486, 522, 522, 536, 536, 653, 653, 1003, 1003, 1036, 1036, 1052, 1052, 1120, 1120]}}, "density_of_states": {"bin_width_cm-1": 100, "percent_of_modes": [14, 15, 8, 17, 17, 8, 4, 0, 0, 1, 14, 1]}, "mean_frequency_cm-1": 429, "mean_frequency_by_element_cm-1": {"Cu": 189, "S": 479, "O": 456}, "debye_temperature_of_the_mean_frequency_K": 822, "widest_gap_cm-1": 335, "branch_groups": [{"branches": 14, "range_cm-1": [0, 189], "kinetic_energy_percent": {"O": 51, "Cu": 26, "S": 23}}, {"branches": 4, "range_cm-1": [204, 278], "kinetic_energy_percent": {"O": 55, "S": 24, "Cu": 21}}, {"branches": 16, "range_cm-1": [303, 491], "kinetic_energy_percent": {"O": 73, "S": 18}}, {"branches": 4, "range_cm-1": [518, 570], "kinetic_energy_percent": {"O": 56, "S": 42}}, {"branches": 2, "range_cm-1": [649, 660], "kinetic_energy_percent": {"O": 63, "S": 37}}, {"branches": 8, "range_cm-1": [995, 1123], "kinetic_energy_percent": {"O": 68, "S": 32}}], "zero_point_energy_meV_per_atom": 79.7, "vibrational_free_energy_meV_per_atom": {"50 K": 79, "100 K": 77, "200 K": 66, "298 K": 48, "600 K": -40, "1000 K": -210}, "vibrational_entropy_J_per_K_mol_atoms": {"50 K": 2.8, "100 K": 6.8, "200 K": 14.3, "298 K": 20.6, "600 K": 34.6, "1000 K": 46.4}, "isochoric_heat_capacity_J_per_K_mol_atoms": {"50 K": 4.0, "100 K": 7.9, "200 K": 14.0, "298 K": 17.5, "600 K": 22.1, "1000 K": 23.8}, "isochoric_specific_heat_at_298_K_J_per_g_K": 0.675, "mean_on_site_force_constant_N_per_m": {"Cu": 212, "S": 657, "O": 290}, "rms_displacement_along_one_axis_at_298_K_Å": null, "rms_displacement_along_one_axis_at_0_K_Å": null, "rms_displacement_by_axis_at_298_K_Å": null}, "structure": {"cell": {"a": 12.43, "b": 4.637, "c": 8.043, "beta": 111.8}, "sites": [["Cu", "4a", 0, 0, 0], ["S", "8f", 0.1296, 0.4165, 0.3261], ["O", "4e", 0, 0.5991, 0.25], ["O", "8f", 0.1211, 0.2383, 0.4763], ["O", "8f", 0.1217, 0.2245, 0.1729]], "relaxed_in": "r²SCAN+rVV10", "starting_structure": "a calculated one from the Open Quantum Materials Database"}, "ground_state": {"method": "r²SCAN+rVV10", "program": "dft", "energy_above_hull_meV_per_atom": 101, "magnetic_order": "antiferromagnetic"}, "notes_on_the_results": {"notes": ["No mode is imaginary at the wavevectors that were calculated. Between them the interpolation dips to 40i cm⁻¹ in a few modes, which is probably its own error. Calculated directly at q = (1/4, 1/4, 0), where it gave 29i, the lowest mode is 33 cm⁻¹. The interpolation dips at q = (1/5, 1/5, −2/5), q = (1, 1/4, 0) and q = (2/5, 0, 1/5) too, where there is no direct result.", "The zone's boundary is listed only where a wave doubles the cell. The softest mode there has 37% of its kinetic energy on O, 34% on Cu and 29% on S, and moves the atoms mostly along b.", "The displacements are unsettled and may be far off, and the sums at 50 to 200 K are less sure than the rest, since they rest on the longest waves, which the interpolation makes too soft.", "The forces are those of its calculated antiferromagnetic order at 0 K."]}, "run_times": {"this_property": ["r²SCAN+rVV10 single point, 144 runs (spin-polarised): from 15 s (32 atoms, 64 k-points) to 2.8 min (64 atoms, 32 k-points) on 16 vCPUs (AMD EPYC), summing to 2.1 h.", "PBEsol+U single point, 2 runs (32 atoms, 24 k-points, spin-polarised): 19 s each on 4 vCPUs (AMD EPYC).", "PBEsol+U search for the lowest filling of the orbitals (32 atoms, 8 k-points, spin-polarised, light settings): 33 s on 4 vCPUs (AMD EPYC).", "PBEsol+U relaxation, 3 runs (32 atoms, spin-polarised): from 14 s (18 k-points, 2 steps) to 26 s (24 k-points, 12 steps) on 16 vCPUs (AMD EPYC), summing to 65 s.", "PBEsol+U single point with band energies, 3 runs (32 atoms, 96 k-points, spin-polarised): from 25 s (bands at 37 k-points) to 32 s (bands at 31 k-points) on 16 vCPUs (AMD EPYC), summing to 88 s.", "PBEsol+U DFPT permittivity and Born charges with their ground state (32 atoms, 48 k-points, further k-points of its own for the field's response, spin-polarised): 1.9 min on 16 vCPUs (AMD EPYC).", "phonopy, phonon spectrum and thermal properties from given force constants (16 atoms): 8 s on 4 vCPUs (AMD EPYC).", "phonopy, phonon density of states from given force constants (16 atoms): 3 s on 4 vCPUs (AMD EPYC).", "phonopy, phonon dispersion from given force constants (16 atoms): 2 s on 4 vCPUs (AMD EPYC).", "Together these used 35 vCPU-hours."]}}